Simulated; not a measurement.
{"formula": "Zn2Fe3RhO8", "space_group": "R-3m", "property": "refractive index and optical absorption", "method": {"name": "r²SCAN+U by independent particles, moved to HSE06's gap, without excitons, local fields, phonons or spin–orbit coupling", "program": "dft", "known_error": "We have no test on magnets, and in our tests on 54 other crystals with direct gaps over 1.2 eV, it missed the refractive index measured below the gap by 3% on average."}, "notes": ["In a magnet one shift for all transitions is crude, and those within an ion's own shell, which colour many such crystals, are missing.", "The onsets share the error of HSE06's gap. In our tests on 44 magnetic insulators of 3d metals, HSE06 missed the measured gap, mostly an edge of absorption, by 0.7 eV on average, and was usually too wide.", "The remaining notes are on the crystal's structure and ground state.", "In our tests on oxides, the gap in r²SCAN with a U missed measured ones by 0.5 eV on average, and was about as often too wide as too narrow.", "r²SCAN+U can choose the wrong magnetic order, or give one to a crystal that really has none."], "structure": {"cell": {"a": 5.986, "c": 14.63}, "sites": [["Zn", "6c", 0, 0, 0.373], ["Fe", "9d", 0.5, 0, 0.5], ["Rh", "3a", 0, 0, 0], ["O", "6c", 0, 0, 0.2395], ["O", "18h", 0.155, 0.845, 0.0874]], "relaxed_in": "r²SCAN+U (U = 2.5 eV on Fe)", "starting_structure": "a guess, made by putting other elements into another crystal's structure, and relaxing or resizing it with learned potentials"}, "values": {"refractive_index_at_long_wavelengths": 2.25, "electronic_permittivity": 5.04, "refractive_index_at_589_nm": 2.39, "refractive_index_at_589_nm_by_polarisation": {"across c": 2.34, "along c": 2.48}, "birefringence_at_long_wavelengths": 0.078, "birefringence_at_589_nm": 0.143, "abbe_number": null, "onset_of_direct_absorption_at_1_per_μm_eV": 2.54, "onset_above_band_gap_eV": 0.02, "onset_of_direct_absorption_at_10_per_μm_eV": 2.99, "direct_absorption_at_589_nm_per_μm": 0, "efficiency_of_an_ideal_solar_cell_0.5_μm_thick_by_direct_absorption_percent": 11.6}, "ground_state": {"method": "r²SCAN+U", "program": "dft", "energy_above_hull_meV_per_atom": 0, "magnetic_order": "antiferromagnetic"}, "notes_on_the_results": {"notes": ["Every transition is moved up by 1.09 eV, which makes the least direct gap 2.51 eV, as in HSE06. That is also its band gap.", "The transition across r²SCAN+U's least direct gap is weak: its Kane energy 2|p|²/m is 0.08 eV, as a mean over polarisations (0.02 across c and 0.19 along c). Several states lie at each end, and the Kane energy is summed over those at one end. The first transition at that point whose mean Kane energy is 1 eV or more lies 2.66 eV higher.", "Some polarisation reaches 1 per μm at 2.51 eV, and at 2.61 eV all of them do, a spread of 0.10 eV. By axis, it is first reached at 2.61 eV across c and 2.51 eV along c.", "Up to 10 eV, the mean ε₂, smoothed, has peaks of 1.5 at 3.3 eV, 3.0 at 4.3 eV and 7.9 at 6.3 eV.", "The mean index rises by 0.2350 from 656 to 486 nm, for an Abbe number of 5.9, which doesn't count, since the crystal absorbs at or near those wavelengths.", "Sunlight (AM1.5G) offers 6.1 mA/cm² above the band gap of 2.51 eV, of which a film 500 nm thick on a mirror, with no reflection at its front, absorbs 5.7. With only the radiative loss of a perfect absorber with that gap, a film's efficiency would be 11.6%."]}, "run_times": {"this_property": ["HSE06 single point with band energies (28 atoms, 36 k-points, bands at 2 k-points, spin-polarised): 79 s on 16 vCPUs (AMD EPYC).", "r²SCAN+U single point with independent-particle optics, 2 runs (28 atoms, 200 k-points, spin-polarised): 46 s (1 k-point for the optics, 75 empty bands) and 18 min (112 empty bands) on 16 vCPUs (AMD EPYC).", "Together these used 5.3 vCPU-hours."]}}